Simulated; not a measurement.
{"formula": "BiCuW2O8", "space_group": "P-1", "property": "point defect", "of": {"defect": "Cu on Bi's site"}, "method": {"name": "r²SCAN supercell at one k-point, searched from several starting structures in PBEsol, relaxed in VASP, given its energies by single points in our DFT code, corrected for its size, and set against HSE06's band edges", "program": "VASP 6.6.1 for the supercells' structures, with our DFT code for their energies, our DFT code for the band edges and the permittivity, and pydefect 0.10.1 for the correction", "known_error": "This sort of defect wasn't checked systematically, but donors' levels deeper than 0.1 eV were 0.4 eV from measured ones on average, and anion vacancies' 0.6 eV; formation energies were 0.5 eV off for Schottky and Frenkel pairs, nearly all in halides, and a like calculation of neutral oxygen vacancies was 0.8 eV off. All those tests but the oxygen vacancies' had VASP's energies for the supercells, and not our DFT code's. The cells weren't relaxed again in our DFT code, which would usually change the energies only slightly. A capture's relaxation and emission peak are more sensitive to that."}, "notes": ["Charges from 0 to −4 were calculated, in a supercell of 60 atoms whose images lie 9.5 Å apart. There, at one mean-value k-point, away from Γ, VASP relaxed 20 defect structures with PBEsol, and then, with r²SCAN, the best at each charge that the defect held. A relaxation stops, often at its first step in the second functional, once it is predicted to gain under 4 meV more in the first or 8 meV in the second, and that gain is counted. One that runs out of steps may have up to 50 meV left. The size correction (after Kumagai and Oba) uses a static permittivity of 20 to 78 by axis.", "Where Cu has a partly filled d or f shell, its levels are less sure, since r²SCAN misplaces such a shell.", "Each charge's spin was chosen at a k-point that splits degenerate levels, and in PBEsol unless another came close there, so a higher one may be the true one. Only the nearest neighbours are listed, so longer bonds may be left out.", "The remaining notes are on the crystal's structure and ground state.", "A measured crystal that otherwise matches it is reported with a distortion to a lower symmetry, which the calculated one lacks.", "r²SCAN binds monovalent Cu in oxides too weakly against divalent Cu and the metal, by about 0.1 eV for each Cu atom in our test against measurement. So it makes Cu₂O unstable against CuO and Cu, though the real one is stable.", "r²SCAN puts Cu's and Ag's filled d levels too high, so such a compound's gap is typically 0.8 to 1.5 eV too narrow, and can close.", "With spin–orbit coupling a gap in r²SCAN is usually too narrow, so it needn't be nearer the real one than the gap without."], "caution": "Some of these results are doubtful; see the notes after them.", "structure": {"cell": {"a": 5.01, "b": 6.052, "c": 6.161, "alpha": 109.45, "beta": 92.08, "gamma": 112.49}, "sites": [["Bi", "1a", 0, 0, 0], ["Cu", "1f", 0.5, 0, 0.5], ["W", "2i", 0.2443, 0.4767, 0.6667], ["O", "2i", 0.003, 0.254, 0.7759], ["O", "2i", 0.032, 0.6899, 0.6623], ["O", "2i", 0.4608, 0.2968, 0.5227], ["O", "2i", 0.4965, 0.7255, 0.9244]], "relaxed_in": "r²SCAN", "starting_structure": "a measured one from the Crystallography Open Database"}, "values": {"host_band_gap_eV": 2.35, "stable_charges": [0, -1, -2], "further_charges_may_be_stable": true, "transition_levels": [{"charges": "0/-1", "above_valence_band_eV": null, "below_conduction_band_eV": null}, {"charges": "-1/-2", "above_valence_band_eV": 0.91, "below_conduction_band_eV": 1.44}], "formation_energy_with_fermi_level_at_valence_band_top_eV": {"0": null, "-1": 1.21, "-2": 2.12}, "formation_energy_with_fermi_level_in_mid_gap_eV": -0.23, "growth_for_these_energies": {"favours_the_defect": "most", "chemical_potentials_from_elements_at_0_K_eV": {"Cu": 0.0, "Bi": -1.39}, "in_equilibrium_with": ["the phases into which the crystal would decompose, in its place", "elemental Cu", "solid CuO from the Materials Project", "solid WO₃ from the Materials Project", "solid Bi₂W₂O₉ from the Materials Project"]}, "unpaired_electrons": {"-1": 1, "-2": 0}, "capture_of_a_carrier": {"charge_before": -1, "captures": "electron", "zero_phonon_line_eV": 1.44, "relaxation_energy_eV": 0.26, "mean_phonon_energy_meV": null, "huang_rhys_factor": null, "classical_barrier_to_nonradiative_capture_eV": null, "emission_peak_if_radiative_eV": 1.18, "emission_width_at_300_K_eV": 0.27}}, "ground_state": {"method": "r²SCAN", "program": "our DFT code", "energy_above_hull_meV_per_atom": 28, "magnetic_order": "none"}, "notes_on_the_results": {"notes": ["Aligned by the mean electrostatic potential, HSE06's valence-band top lies 0.72 eV below r²SCAN's, and its conduction-band bottom 0.33 eV above r²SCAN's, whose gap is 1.29 eV with the supercell's settings. These values leave out spin–orbit coupling, which narrows the ground state's gap by 0.41 eV. Unless it is said below, a deep level stays put while those edges move, so its depth changes by that edge's shift.", "The formation energies and levels are from single points in our DFT code with r²SCAN, at the same k-point, on the structures that VASP relaxed: the perfect cell's and the defect's at charges of 0, −1 and −2, and also as the trapped hole distorts it. The elements' energies are our DFT code's too, as the chemical potentials are. The structures, the spins, the orbitals that decide which states count, the band masses and the relaxation that follows a capture are VASP's. So are r²SCAN's own gap and band edges above, and the energy by which the perfect crystal traps a carrier, which therefore compares only roughly with the energies here.", "The level (0/−1) isn't given: a further hole may well be held like the one before it, but this method can't show how deeply. It isn't known whether the defect can turn positive.", "At a charge of −2, it has 3 O at 1.84 to 2.08 Å, where Bi had 6 O at 2.35 to 2.38 Å (of which 3 O are now 3.38 to 3.74 Å away), and lies 1.4 Å off the site. At a charge of −1, with one unpaired electron and 45% of the atoms' spin on two Cu, it has 6 O at 2.02 to 2.50 Å, where Bi had 6 O at 2.35 to 2.38 Å.", "These energies put the crystal 28 meV per atom above its competing phases of other formulas, which is within the functional's error, so it is taken as level with them, which narrows the chemical potentials' range or fixes them.", "At a charge of −1 the defect can capture an electron from the conduction-band bottom, which frees 1.44 eV. The atoms then move, by 19.7 amu^½ Å in mass-weighted distance, and give 0.26 eV to phonons, so the emission peaks at 1.18 eV. Of that relaxation, 0.25 eV is the correction for the cell's size, mostly for the ions' polarisation beyond it. The motion and its forces are only those within the cell. They relax too little within the cell for the phonons' energy to be told from noise, but by a classical estimate the band is 0.27 eV wide at half its height at 300 K. The two states' parabolas cross 1.4 eV up, which is the classical barrier to capture without light. Any error in HSE06's gap passes into these energies. This isn't the light of a transition within Cu's own d or f shells, which wasn't calculated. With so little relaxation the barrier can't be told from noise either. The electron is taken from its band's edge, though by this method it first traps itself in this crystal, by 0.27 eV, which would lower the zero-phonon line by as much. In our tests in GaN, this method's emission peaks were 0.15 to 0.9 eV too low.", "These further numbers aren't settled. By r²SCAN's own states, at 0, −1 and −2, (0/−1) lies 0.07 eV inside the valence band. A carrier in a wide orbital is counted from its band edge there, and moves with it from r²SCAN to HSE06. The energy of so spread a hole depends on the cell. At its one k-point, the perfect crystal's highest filled level lies 0.05 eV below the valence-band top.", "These numbers aren't settled, and are only for information. With the Fermi level at the valence-band top, the formation energy came out at 1.17 eV or less at a charge of 0. A bound isn't a run's energy, but that of the next charge with a weakly bound carrier added.", "O₂ is taken as no richer than at 1000 K and 1 bar, and all else is at 0 K. With the Fermi level less than 1.29 eV below the conduction-band bottom its energy is below zero, so it would form until it had pushed the Fermi level back.", "The remaining notes are on the crystal's structure and ground state.", "The crystal's relaxation began in space group P1 with 12 atoms in the primitive cell, and ended within 0.03 Å of the higher symmetry of space group P-1."]}, "run_times": {"this_property": ["Our DFT code, r²SCAN single point, 6 runs: from 11 s (12 atoms, 64 k-points) to 1.9 min (60 atoms, 1 k-point, spin-polarised, charged cell) on 4 vCPUs, summing to 6.4 min.", "Our DFT code, r²SCAN single point (12 atoms, 240 k-points): 10 s on 16 vCPUs (AMD EPYC).", "Our DFT code, HSE06 single point with band energies (12 atoms, 120 k-points, bands at 5 k-points): 4.8 min on 16 vCPUs (AMD EPYC).", "Our DFT code, r²SCAN single point with band energies (12 atoms, 120 k-points, bands at 4 k-points): 25 s on 4 vCPUs (AMD EPYC).", "Our DFT code, r²SCAN DFPT Γ-point phonons, permittivity and Born charges with their ground state (12 atoms, 150 k-points, further k-points of its own for the field's response): 81 s on 16 vCPUs (AMD EPYC).", "pydefect, finite-size charge corrections, 33 runs: 2 to 4 s each on 4 vCPUs, summing to 85 s.", "Our DFT code, r²SCAN single point with band energies (12 atoms, 120 k-points, bands at 15 k-points): 33 s on 4 vCPUs (Intel Xeon).", "Its runs, timed or not, include those on the perfect crystal, and any on an element, but not those behind its hull of competing phases."]}}